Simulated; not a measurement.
{"formula": "BaYMnS4", "space_group": "P-1", "property": "relaxed structure and formation energy", "method": {"name": "r²SCAN", "program": "dft", "known_error": "On compounds other than oxides and halides in our tests, it missed measured formation enthalpies by 0.06 eV per atom and volumes by 1.6% on average. Its competing phases and elements may have used any of our builds. Put on one zero, their energies agreed within 0.13 meV per atom in nine of ten, but about one magnetic run in fifty ended in another state."}, "notes": ["A learned potential took the relaxation's first steps, and DFT finished it. No distortion of lower symmetry was looked for, except any that an order of spins or orbitals brings, so the crystal may be unstable against one.", "The hull is built from a list of measured and predicted phases of these elements, in the same method. Most of those were relaxed by a learned potential and then loosely by DFT, which in a few left the potential's cell as it was.", "In our tests the cohesive energies of 22 transition metals missed by 0.4 eV per atom on average, and a compound carries its elements' errors in proportion.", "A label such as S1 counts that element's sites, in the structure's order.", "Our list of phases has no other structure of this formula, so none was compared.", "Its gap is called direct or indirect in the zone of the magnetic cell, which is twice as large as the crystal's primitive cell and folds its bands.", "r²SCAN can choose the wrong magnetic order, or give one to a crystal that really has none."], "caution": "Some of these results are doubtful; see the notes after them.", "structure": {"cell": {"a": 6.307, "b": 6.685, "c": 8.542, "alpha": 72.45, "beta": 89.95, "gamma": 85.06}, "sites": [["Ba", "2i", 0.2461, 0.259, 0.4395], ["Y", "2i", 0.2097, 0.2442, 0.9418], ["Mn", "2i", 0.2666, 0.7652, 0.8256], ["S", "2i", 0.0067, 0.9865, 0.2251], ["S", "2i", 0.2287, 0.5553, 0.0883], ["S", "2i", 0.2518, 0.5654, 0.6497], ["S", "2i", 0.4972, 0.9944, 0.2094]], "relaxed_in": "r²SCAN", "before_relaxation": {"source": "a calculated one from the Alexandria database", "space_group": "P2_1/m", "cell": {"a": 6.604, "b": 6.298, "c": 8.599, "beta": 107.84}, "sites": [["Ba", "2e", 0.2403, 0.25, 0.4384], ["Y", "2e", 0.2605, 0.25, 0.9434], ["Mn", "2e", 0.7319, 0.25, 0.8258], ["S", "2e", 0.9264, 0.25, 0.6471], ["S", "2e", 0.9378, 0.25, 0.0863], ["S", "4f", 0.4881, 0.5079, 0.7833]]}}, "values": {"formation_energy_eV_per_atom": -1.836, "energy_above_hull_meV_per_atom": 98, "cohesive_energy_eV_per_atom": 4.87, "band_gap_eV": 0.46, "gap_is_direct": false, "least_direct_gap_eV": 0.54, "density_g_per_cm3": 3.98, "volume_Å3_per_atom": 24.43, "magnetic_order": "antiferromagnetic", "kind_of_order_is_decided_in_this_method": true, "net_moment_μB_per_formula_unit": 0.0, "dimensions_of_bonding": 3, "is_polar": false, "nearest_neighbours_Å": {"Mn–S": 2.23, "Y–S": 2.74, "Ba–S": 3.05}, "neighbours": {"Ba": "8 S at 3.05 to 3.48 Å", "Y": "7 S at 2.74 to 2.94 Å and 1 Mn at 3.37 Å", "Mn": "4 S at 2.23 to 2.30 Å and 1 Y at 3.37 Å [MnS₄, with angles of 92 to 121°]", "S1 and S4": "1 Mn at 2.23 to 2.24 Å, 2 Y at 2.82 to 2.91 Å and 2 Ba at 3.31 to 3.38 Å", "S2": "1 Mn at 2.28 Å, 2 Y at 2.74 and 2.94 Å and 1 Ba at 3.05 Å", "S3": "1 Mn at 2.30 Å, 1 Y at 2.79 Å and 3 Ba (1 at 3.11, 1 at 3.26 and 1 at 3.48 Å)"}, "shortest_distances_of_other_pairs_Å": {"Ba–Mn": 3.84}, "lowest_mixture_of_other_formulas": [{"formula": "BaY2S4", "space_group": "Pnma", "share_of_atoms": 0.5, "formation_energy_eV_per_atom": -2.488, "structure_is_from": "the Materials Project"}, {"formula": "BaMnS3", "space_group": "Pnma", "share_of_atoms": 0.357, "formation_energy_eV_per_atom": -1.486, "structure_is_from": "OQMD"}, {"formula": "MnS", "space_group": "F-43m", "share_of_atoms": 0.143, "formation_energy_eV_per_atom": -1.12, "structure_is_from": "the Materials Project"}], "energy_above_that_mixture_meV_per_atom": 98}, "notes_on_the_results": {"notes": ["The crystal's relaxation began in space group P2_1/m with 14 atoms in the primitive cell, and didn't keep that symmetry.", "Through its 8 S, Ba shares faces with 2 Y, edges with 4 Ba, 1 Y and 3 Mn, and corners with 2 Ba, 5 Y and 2 Mn. Through its 7 S, Y shares faces with 2 Ba, edges with 1 Ba, 3 Y and 3 Mn, and corners with 5 Ba and 1 Mn. Through its 4 S, Mn shares edges with 3 Ba and 3 Y, and corners with 2 Ba and 1 Y.", "The formation energy is relative to bcc Ba, hcp Y (ferromagnetic in r²SCAN, unlike the real metal; the moments lower that metal by about 40 meV per Y atom), antiferromagnetic δ-Mn (lower in r²SCAN than its usual form) and orthorhombic S₈.", "The MnS in the mixture lies 45 meV per atom below its usual form, which is in space group Fm-3m (COD 9008675).", "Without a U, the gap in r²SCAN of a compound with moments on an open d shell can be several times too narrow."]}, "run_times": {"relaxation_and_ground_state": ["The learned potential PET-OMat, first guess at the structure, which DFT may not use (14 atoms): 11 s on 4 vCPUs (AMD EPYC).", "r²SCAN single point (14 atoms, 30 k-points, spin-polarised): 16 s on 4 vCPUs (AMD EPYC).", "r²SCAN single point, 19 runs (spin-polarised): from 11 s (14 atoms, 160 k-points, light settings) to 90 s (28 atoms, 144 k-points) on 16 vCPUs (AMD EPYC), summing to 9.1 min.", "r²SCAN relaxation, 3 runs (spin-polarised): from 34 s (14 atoms, 120 k-points, 6 steps) to 85 s (28 atoms, 72 k-points, 5 steps) on 16 vCPUs (AMD EPYC), summing to 2.7 min.", "r²SCAN single point with band energies, 2 runs (28 atoms, 72 k-points, spin-polarised): 65 s (bands at 45 k-points) and 2.0 min (bands at 140 k-points) on 16 vCPUs (AMD EPYC).", "Together these used 4.0 vCPU-hours."]}}